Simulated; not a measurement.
{"formula": "Al2GeSe", "space_group": "I-42d", "property": "point defect", "of": {"defect": "N on Se's site"}, "method": {"name": "HSE06 supercell at one k-point, with the atoms held where r²SCAN left them after a search in PBEsol, and corrected for its size", "program": "VASP 6.6.1, with our DFT code for the band gap and the permittivities, and pydefect 0.10.1 for the correction", "known_error": "Only two deep acceptors' levels were checked, which were 0.06 and 0.13 eV deeper than measured."}, "notes": ["Charges from +1 to −1 were calculated, in a supercell of 48 atoms whose images lie 10.7 Å apart. There, at one mean-value k-point, away from Γ, VASP relaxed eight defect structures with PBEsol, and then, with r²SCAN, the best at each charge that the defect held. A relaxation stops, often at its first step in the second functional, once it is predicted to gain under 4 meV more in the first or 8 meV in the second, and that gain is counted. One that runs out of steps may have up to 50 meV left. The size correction (after Kumagai and Oba) uses a static permittivity of 12.1 to 12.4 by axis.", "Only the nearest neighbours are listed, so longer bonds may be left out.", "A shallow level's depth isn't the hybrid's own, since the model takes its mass and permittivity from the study in r²SCAN.", "The remaining notes are on the crystal's structure and ground state.", "The gap in r²SCAN is typically 20 to 30% too narrow, by our tests."], "caution": "Some of these results are doubtful; see the notes after them.", "values": {"host_band_gap_eV": 1.81, "stable_charges": [0, -1], "transition_levels": [{"charges": "0/-1", "above_valence_band_eV": 0.05, "below_conduction_band_eV": 1.76, "kind": "shallow acceptor"}]}, "structure": {"cell": {"a": 5.723, "c": 11.576}, "sites": [["Al", "8d", 0.2317, 0.25, 0.125], ["Ge", "4a", 0, 0, 0], ["Se", "4b", 0, 0, 0.5]], "relaxed_in": "r²SCAN", "starting_structure": "a calculated one from the Alexandria database"}, "ground_state": {"method": "r²SCAN", "program": "our DFT code", "energy_above_hull_meV_per_atom": 13, "magnetic_order": "none"}, "notes_on_the_results": {"notes": ["VASP then ran HSE06 on two of the defect's structures and on the perfect cell, with the atoms held. Those are the states that were stable in r²SCAN or might become so, and the hybrid hasn't tested any other charge. The valence-band top is the perfect cell's highest level, moved by r²SCAN's step from its k-point to the true top, and the gap of 1.8 eV is HSE06's by our DFT code.", "As the Fermi level rises through the gap, the defect's charge goes from 0 to −1. (0/−1) is shallow: no deeper state of its hole was found, and a hydrogen-like model with a calculated band mass of 0.54 free-electron masses binds it by roughly 0.049 eV. No positive state was found to be stable in the gap.", "Counting from the valence-band top, the study from r²SCAN's energies, in the same gap, has (0/−1) shallow, about 0.049 eV from the valence-band top by a hydrogen-like model.", "At a charge of −1, it has 4 Al at 2.01 Å, where Se had 4 Al at 2.55 Å.", "In HSE06 some of the charge is in a band at a charge of 0, so that state is left out.", "These further numbers aren't settled. A state at a charge of 0 isn't counted, since some of the charge is in a band. If it is counted, then by HSE06's own states, at 0 and −1, (0/−1) lies 0.33 eV above the valence-band top. The energy of so spread a hole depends on the cell. At its one k-point, the perfect crystal's highest filled level lies 0.04 eV below the valence-band top, and the hole gains up to 0.12 eV by exchange with itself."]}, "run_times": {"this_property": ["Our DFT code, r²SCAN single point (8 atoms, 75 k-points): 6 s on 4 vCPUs (AMD EPYC).", "Our DFT code, HSE06 single point with band energies (8 atoms, 75 k-points, bands at 6 k-points): 67 s on 16 vCPUs (AMD EPYC).", "Our DFT code, r²SCAN single point with band energies (8 atoms, 5×5×5 k-mesh, bands at 4 k-points): 7 s on 4 vCPUs (AMD EPYC).", "Our DFT code, r²SCAN DFPT Γ-point phonons, permittivity and Born charges with their ground state (8 atoms, 75 k-points, further k-points of its own for the field's response): 32 s on 16 vCPUs (AMD EPYC).", "pydefect, finite-size charge corrections, 8 runs: 2 to 3 s each on 4 vCPUs, summing to 19 s.", "Its runs, timed or not, include those on the perfect crystal, and the semilocal search for the defect's structures."]}}